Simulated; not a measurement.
{"formula": "Tl3MnSn2Se6", "space_group": "C2/m", "property": "orbital make-up of the electronic states", "method": {"name": "r²SCAN+rVV10, with Löwdin's projections of the states", "program": "our DFT code", "known_error": "In our tests on 61 crystals, our DFT code and VASP agreed within 0.05 eV on a centre and 1 point on a share nine times in ten, but another choice of orbitals often changes a share by 10 to 60% of itself, and typically moves a centre by 0.1 eV, or by 0.3 for an early metal's d and 0.7 for a metal's p."}, "notes": ["Our DFT code projects the states on free atoms' orbitals, made orthogonal by Löwdin's method, and our own script averages over energy, so counts and shares are approximate.", "A shell's centre is the mean energy of the middle 80% of its filled states, over all its element's atoms, and its marks are the means around their 10% and 90% points. Its count includes its share of the bonds, so a formally empty shell has one too.", "Energies are from the Fermi level, and states are counted down to −12 eV, or −17 for Tl 6s, Tl 6p, Sn 5s, Sn 5p and Se 4p. A shell may have gaps between its marks, so its centre is a mean and needn't be a level. Weight in a distant band can pull a mark far out, and the centre too.", "Densities of states are of both spins, and are converged to about 5%, except beside narrow peaks and in dips. Those at the Fermi level are averaged over about 0.1 eV, so beside a steep edge they take in its tail.", "The rest of the states lies in shells that aren't named, such as most elements' outer s, or in no orbital, as between the atoms. Most metals' empty p shells aren't projected on, so their neighbours' counts and shares take in part of that weight.", "These states are calculated without spin–orbit coupling, which would split Se 4p, Sn 5p and Tl 6p.", "The remaining notes are on the crystal's structure and ground state.", "Without a U, r²SCAN+rVV10 can turn an insulating sulfide or selenide with moments into a metal, as r²SCAN did GaV₄S₈ in our tests, though most such metals had no gap in HSE06 either.", "r²SCAN+rVV10 can give a metal moments that are too large, or that the real one lacks, and can choose the wrong order."], "structure": {"cell": {"a": 6.888, "b": 11.931, "c": 7.96, "beta": 106.59}, "sites": [["Tl", "2a", 0, 0, 0], ["Tl", "4g", 0, 0.3314, 0], ["Mn", "2d", 0, 0.5, 0.5], ["Sn", "4h", 0, 0.1663, 0.5], ["Se", "4i", 0.2406, 0, 0.6978], ["Se", "8j", 0.2289, 0.3371, 0.6998]], "relaxed_in": "r²SCAN+rVV10", "starting_structure": "a calculated one from the Alexandria database"}, "values": {"filled_shells": {"Tl 6s": {"electrons_per_atom": 1.9, "centre_eV": -5.29, "lower_mark_eV": -7.1, "upper_mark_eV": -1.6}, "Tl 6p": {"electrons_per_atom": 1.0, "centre_eV": null, "lower_mark_eV": null, "upper_mark_eV": -1.2}, "Mn 3d": {"electrons_per_atom": 5.3, "centre_eV": -3.3, "lower_mark_eV": -4.3, "upper_mark_eV": -1.4}, "Sn 5s": {"electrons_per_atom": 1.4, "centre_eV": -7.54, "lower_mark_eV": -12.2, "upper_mark_eV": -2.1}, "Sn 5p": {"electrons_per_atom": 2.0, "centre_eV": null, "lower_mark_eV": null, "upper_mark_eV": -2.5}, "Se 4p": {"electrons_per_atom": 4.6, "centre_eV": -3.14, "lower_mark_eV": -6.2, "upper_mark_eV": -1.3}}, "states_at_the_fermi_level_per_eV_per_atom": 0.24, "mean_states_per_eV_per_atom_in_ranges_from_the_fermi_level": {"−1.5 to 0 eV": 0.28, "−0.3 to 0 eV": 0.21, "0 to 0.3 eV": 0.37, "0 to 1.5 eV": 0.22}, "shares_at_the_fermi_level_percent": {"Se 4p": 46, "Sn 5s": 24, "Tl 6p": 16, "Mn 3d": 5, "Tl 6s": 2, "Sn 5p": 1, "the rest": 4}, "states_at_the_fermi_level_per_eV_per_atom_of_its_element": {"Tl 6s": 0.021, "Tl 6p": 0.16, "Mn 3d": 0.15, "Sn 5s": 0.34, "Sn 5p": 0.018, "Se 4p": 0.22}}, "ground_state": {"method": "r²SCAN+rVV10", "program": "our DFT code", "energy_above_hull_meV_per_atom": 16, "magnetic_order": "antiferromagnetic"}, "notes_on_the_results": {"notes": ["Part of Tl 6p lies far down, among the s bands, which pull its lower mark down to −13.6 eV, and can pull its centre too, which comes out at −5.17 eV, so neither is given as a value.", "Part of Sn 5p lies far down, among the s bands, which pull its lower mark down to −13.6 eV, and can pull its centre too, which comes out at −5.67 eV, so neither is given as a value.", "Within 1.5 eV of the Fermi level the density of states, per eV and atom and averaged over about 0.1 eV, is highest (0.60) at −0.65 eV. It stays above half of that from −0.78 to −0.53 eV. Within 1.5 eV of the Fermi level it is lowest (0.054) at +0.85 eV."]}, "run_times": {"this_property": ["Our DFT code, r²SCAN+rVV10 single point with density of states (24 atoms, 108 k-points, 605-point k-mesh for the density of states, spin-polarised): 5.0 min on 16 vCPUs (Intel Xeon)."]}}